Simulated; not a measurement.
{"formula": "SrAl2As2", "space_group": "R-3m", "property": "band gap under pressure", "method": {"name": "r²SCAN+rVV10, from cells of slightly less and more volume with the shape and atoms relaxed, at 0 K", "program": "dft", "known_error": "In our tests of r²SCAN on nine mostly stiff crystals without moments, the gap's dE/d ln V was on average 1.0 eV from the measured one and its dE/dP 7 meV per GPa, though a soft crystal's error per GPa can be many times that."}, "caution": "The crystal's structure or ground state is in some doubt; see the notes after the results.", "structure": {"cell": {"a": 4.035, "c": 26.136}, "sites": [["Sr", "3a", 0, 0, 0], ["Al", "6c", 0, 0, 0.4511], ["As", "6c", 0, 0, 0.2538]], "relaxed_in": "r²SCAN+rVV10", "starting_structure": "a calculated one from the Alexandria database"}, "values": {"gap_slope_with_pressure_meV_per_GPa": -44.0, "gap_slope_with_log_volume_eV": 2.74, "least_direct_gap_slope_with_log_volume_eV": -5.61, "hydrostatic_bulk_modulus_GPa": 62.3}, "ground_state": {"method": "r²SCAN+rVV10", "program": "dft", "energy_above_hull_meV_per_atom": 47, "band_gap_eV": 0.34, "magnetic_order": "none"}, "notes_on_the_results": {"notes": ["With 1% less and more volume (steps of 0.01 in ln V), and the shape and atoms relaxed, the pressure changes by +0.64 and −0.61 GPa, which is a bulk modulus of 62.3 GPa. Each 1% of volume changes a by 0.33% and c by 0.34%.", "The r²SCAN+rVV10 gap changes by −27 meV when squeezed and by +27 meV when stretched, so dE/d ln V is 2.74 eV and dE/dP is −44.0 meV per GPa.", "The least direct gap changes by +56 meV when squeezed and by −56 meV when stretched, so its dE/d ln V is −5.61 eV and its dE/dP is 90.1 meV per GPa.", "The remaining notes are on the crystal's structure and ground state.", "Another structure of this formula, one built by analogy with a form of SrGa₂As₂, in space group P2/m, lies 7 meV per atom below the crystal.", "In r²SCAN+rVV10, a gap as narrow as this crystal's is often half the real one, or less."]}, "run_times": {"this_property": ["r²SCAN+rVV10 relaxation in a fixed cell, 5 runs (5 atoms, 392 k-points): from 4 s (1 step) to 10 s (3 steps) on 16 vCPUs, summing to 33 s.", "r²SCAN+rVV10 single point with band energies, 3 runs (5 atoms, 242 k-points, bands at 39 k-points): 9 to 13 s each on 4 vCPUs (Intel Xeon), summing to 32 s.", "Together these used 11 vCPU-minutes."]}}